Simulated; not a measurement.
{"formula": "LaTiGe3", "space_group": "P6_3/mmc", "property": "Seebeck coefficient against doping and temperature", "of": {"carriers": "electrons"}, "method": {"name": "Boltzmann equation at a constant relaxation time, on r²SCAN's bands with spin–orbit coupling", "program": "The DFT code and BoltzTraP2 26.3.1", "known_error": "In our tests on six undoped semimetals at 300 K, it had the wrong sign in four, and missed the measured coefficients by 9 to 177 μV/K. In later tests with the DFT code on ScAs and WSi₂, whose bands overlap by over 1 eV, it had the right signs, and missed their small coefficients by up to 7 μV/K. Our only test on a doped crystal whose bands overlap by over 0.1 eV in r²SCAN was Cu₃SbSe₄, which is really a semiconductor, and there it missed measured coefficients by up to 340 μV/K."}, "notes": ["Each mass is that of one parabolic band with as many electrons and the same conductivity or Seebeck coefficient. Those are of the electrons alone, and count the undoped crystal's own among them.", "The values without an axis are for grains of all orientations side by side.", "While one sign of carrier conducts, the coefficient depends on how the relaxation time changes with energy, and not on its length. The second set of values has scattering in proportion to the density of states, which in doped crystals missed measurements by more, nearly always falling short, and sometimes had the wrong sign. Among undoped semimetals it had the measured sign in CoSi, NbP, NbAs, TaAs and ScAs, but on r²SCAN's bands not in Fe₂VAl.", "Doping only moves the Fermi level in the static crystal's bands, which is crude at 10²¹ per cm³. Phonon drag and polarons are left out, and whether the crystal can be so doped or so heated isn't calculated."], "caution": "Some of these results are doubtful; see the notes after them.", "structure": {"cell": {"a": 6.298, "c": 5.945}, "sites": [["La", "2c", "1/3", "2/3", 0.25], ["Ti", "2a", 0, 0, 0], ["Ge", "6h", 0.8024, 0.6048, 0.25]], "relaxed_in": "r²SCAN", "starting_structure": "a calculated one from the Materials Project"}, "values": {"net_doping_per_cm3": [1e+18, 1e+19, 1e+20, 1e+21], "seebeck_coefficient_microvolt_per_K": {"300 K": [-6, -6, -7, -11], "600 K": [-11, -11, -11, -16], "900 K": [-14, -14, -14, -18]}, "seebeck_coefficient_with_scattering_by_density_of_states_microvolt_per_K": {"300 K": [3, 3, 2, -2], "600 K": [16, 16, 15, 9], "900 K": [28, 28, 28, 23]}, "seebeck_coefficient_by_axis_microvolt_per_K": {"a": {"300 K": [-9, -9, -11, -14], "600 K": [-16, -16, -16, -19], "900 K": [-19, -19, -19, -21]}, "c": {"300 K": [0, -1, -1, -5], "600 K": [-2, -2, -2, -9], "900 K": [-4, -4, -5, -12]}}, "conductivity_over_relaxation_time_1e18_per_ohm_m_s": {"300 K": [140, 140, 150, 160], "600 K": [150, 150, 150, 160], "900 K": [150, 150, 150, 160]}, "conductivity_over_relaxation_time_by_axis_1e18_per_ohm_m_s": {"a": {"300 K": [140, 140, 140, 160], "600 K": [150, 150, 150, 160], "900 K": [150, 150, 150, 160]}, "c": {"300 K": [150, 150, 150, 160], "600 K": [160, 160, 160, 160], "900 K": [160, 160, 160, 170]}}, "undoped_seebeck_coefficient_microvolt_per_K": {"300 K": -6, "600 K": -11, "900 K": -14}, "undoped_seebeck_coefficient_with_scattering_by_density_of_states_microvolt_per_K": {"300 K": 3, "600 K": 16, "900 K": 28}, "undoped_seebeck_coefficient_by_axis_microvolt_per_K": {"a": {"300 K": -9, "600 K": -16, "900 K": -19}, "c": {"300 K": 0, "600 K": -2, "900 K": -4}}, "undoped_conductivity_over_relaxation_time_1e18_per_ohm_m_s": {"300 K": 140, "600 K": 150, "900 K": 150}, "undoped_conductivity_over_relaxation_time_by_axis_1e18_per_ohm_m_s": {"a": {"300 K": 140, "600 K": 150, "900 K": 150}, "c": {"300 K": 150, "600 K": 160, "900 K": 160}}, "undoped_carriers_of_each_sign_per_cm3": {"300 K": 1.3e+21, "600 K": 1.3e+21, "900 K": 1.4e+21}, "fermi_level_above_the_conduction_band_bottom_eV": {"300 K": [0.3, 0.3, 0.31, 0.37], "600 K": [0.29, 0.29, 0.3, 0.37], "900 K": [0.28, 0.29, 0.29, 0.36]}, "conductivity_mass_in_electron_masses": {"300 K": [0.58, 0.58, 0.58, 0.61], "600 K": [0.59, 0.59, 0.59, 0.64], "900 K": [0.62, 0.62, 0.63, 0.69]}, "seebeck_mass_in_electron_masses": {"300 K": [1.6, 1.6, 1.7, 1.7], "600 K": [1.5, 1.5, 1.5, 1.5], "900 K": [1.4, 1.4, 1.4, 1.5]}, "highest_power_factor_over_relaxation_time_1e10_W_per_m_K2_s": {"300 K": 2.1, "600 K": 4.0, "900 K": 5.3}, "doping_at_that_power_factor_per_cm3": {"300 K": 8e+20, "600 K": 1e+21, "900 K": 1e+21}, "seebeck_coefficient_at_that_power_factor_microvolt_per_K": {"300 K": -12, "600 K": -16, "900 K": -18}, "overlap_of_these_bands_eV": 1.12}, "ground_state": {"method": "r²SCAN", "program": "dft", "energy_above_hull_meV_per_atom": 0, "magnetic_order": "none"}, "notes_on_the_results": {"notes": ["The undoped crystal's own electrons and holes change the coefficient by 10 μV/K or more up to 10²¹ per cm³ at 300 K, up to 10²¹ at 600 K and up to 10²¹ at 900 K, and the second set's often at heavier doping and lower temperature too. Those values hang on the overlap, and on giving electrons and holes the same relaxation time. HSE06 gives these bands no gap.", "The bands have an overlap of 1.12 eV, against an overlap of 1.08 eV without spin–orbit coupling. A narrow gap or an overlap can change much with the method, and these results with it. r²SCAN puts empty f bands too low and filled ones too high, so these results would be unreliable if the narrow f bands of La lay near a band edge, which this calculation doesn't tell.", "Within 0.3 eV of their bottom, the conduction bands have minima at a point near k = (0.26, 0.26, 0.5) (6 valleys), at a point near k = (0.33, 0.33, 0.35) (4 valleys, 0.06 eV higher), at K (2 valleys, 0.15 eV higher) and at a point near k = (0.12, 0, 0.07) (12 valleys, 0.30 eV higher). Here k is in the reciprocal axes of the conventional cell. Valleys with a barrier of under 15 meV between them count as one.", "BoltzTraP2 interpolated the bands from 638 k-points that symmetry leaves distinct, and misses further points in and around the overlap by about 3 meV.", "If the real crystal has a gap, even HSE06 may leave it too narrow or closed, since the structure was relaxed without one, which can move the bonds that set it.", "The undoped values hang on the overlap, and the coefficient above all on the assumption that electrons and holes have the same relaxation time. At 300, 600 and 900 K the two sets disagree even in its sign, so the bands alone don't settle it.", "The highest power factor is sought among the dopings of 10¹⁷ to 10²¹ per cm³ that give the coefficient the carriers' own sign, and leave the Fermi level within 0.5 eV of the overlap. At 600 and 900 K it is still rising at one of those limits. At 300, 600 and 900 K its coefficient is under 100 μV/K in size, so the carriers' own conduction of heat would leave a poor thermoelectric."]}, "run_times": {"this_property": ["r²SCAN+SOC single point with band energies, 4 runs (10 atoms, 7×7×7 k-mesh): from 16 s (bands at 28 k-points) to 63 s (bands at 237 k-points) on 16 vCPUs (AMD EPYC), summing to 3.2 min.", "BoltzTraP2, band interpolation and Boltzmann transport (10 atoms, 17 bands, 638 irreducible k-points): 30 s on 4 vCPUs (Intel Xeon).", "BoltzTraP2, band interpolation and search for valleys (10 atoms, 17 bands, 638 irreducible k-points): 20 s on 4 vCPUs (Intel Xeon).", "Together these used 54 vCPU-minutes."]}}